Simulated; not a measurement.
{"formula": "MnIrO4", "space_group": "Cmmm", "property": "magnetocrystalline anisotropy and orbital moments", "method": {"name": "r²SCAN with spin–orbit coupling, by second variation with a local stand-in for r²SCAN's exchange–correlation kernel in the spins' response", "program": "dft", "known_error": "On 20 ferromagnetic metals in our tests, given their measured structures and orders, it had the measured easy direction for 15 and the anisotropy constant within a factor of two for 10, but another order can reverse its sign."}, "notes": ["The finest k-mesh has 5,488 points, with 47 empty bands and a smearing of 0.1 eV.", "In the calculated order, spins are parallel out to 3.11 Å, and opposed in all of the Ir–Mn pairs at 3.50 Å and in none of the Ir–Ir pairs at 4.44 Å. The real crystal's pattern can be another.", "An element's sites are numbered as they come in the structure.", "The remaining notes are on the crystal's structure and ground state.", "The magnetic orders were compared without spin–orbit coupling, which is strong on Ir, and can change which is lowest.", "r²SCAN+U can choose the wrong magnetic order, or give one to a crystal that really has none."], "caution": "The crystal's structure or ground state is in some doubt; see the notes after the results.", "values": {"anisotropy_constant_MJ_per_m3": null}, "structure": {"cell": {"a": 6.291, "b": 6.27, "c": 3.113}, "sites": [["Mn", "2a", 0, 0, 0], ["Ir", "2c", 0.5, 0, 0.5], ["O", "4h", 0.1954, 0, 0.5], ["O", "4i", 0, 0.3034, 0]], "relaxed_in": "r²SCAN+U (U = 1.7 eV on Mn)", "starting_structure": "a calculated one from the Open Quantum Materials Database"}, "ground_state": {"method": "r²SCAN+U", "program": "dft", "energy_above_hull_meV_per_atom": 11, "magnetic_order": "ferrimagnetic"}, "notes_on_the_results": {"notes": ["None of the figures below is given as a value, since it is an oxide or a halide that comes out as a metal, which is often false and then spoils the anisotropy.", "Spin–orbit coupling is added to the collinear state by second variation. In r²SCAN the spin moments within atomic spheres are Mn 2.86, Ir −0.50, O1 −0.14, O2 −0.08 μB. This calculation leaves out the U, so its moments and gap differ from the ground state's. The net spin moment gives μ₀M = 0.40 T. The magnetic atoms are taken to be those of Mn and Ir.", "The easiest direction comes out as b. Spins along c cost 0.99 meV per magnetic atom more, and along a, the hardest, 6.45. The barrier between the first two is K = 5.18 MJ/m³, to within about 0.25 from the k-points and their smearing.", "Orbital moments within atomic spheres, in second variation, with the spins along b and then along c, and positive where parallel to the atom's spin: Mn 0.006 and 0.003; Ir −0.030 and 0.123; O1 0.007 and 0.017; O2 0.013 and 0.011 μB.", "The remaining notes are on the crystal's structure and ground state.", "The crystal comes out as a metal with its U, which suits insulators: a U favours moments, and an order of charges or orbitals that would open a gap can be missed."]}, "run_times": {"this_property": ["r²SCAN single point with force-theorem magnetic anisotropy (6 atoms, 686 k-points, spin-polarised): 67 s on 4 vCPUs (Intel Xeon).", "r²SCAN single point with force-theorem magnetic anisotropy (6 atoms, 686 k-points, 5,488-point k-mesh for the non-self-consistent bands, spin-polarised): 65 s on 16 vCPUs (Intel Xeon).", "pymatgen, Ewald sums of magnetic dipoles: 1 s on 4 vCPUs (AMD EPYC).", "Together these used 22 vCPU-minutes."]}}